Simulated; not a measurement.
{"formula": "TiNi15Zn4", "space_group": "P4/mmm", "property": "relaxed structure and formation energy", "method": {"name": "r²SCAN", "program": "dft", "known_error": "On magnetic metals in our tests, it missed measured formation enthalpies by 0.08 eV per atom and volumes by 2% on average. Its competing phases and elements may have used any of our builds. Put on one zero, their energies agreed within 0.13 meV per atom in nine of ten, but about one magnetic run in fifty ended in another state."}, "notes": ["A learned potential took the relaxation's first steps, and DFT finished it. No distortion of lower symmetry was looked for, except any that an order of spins or orbitals brings, so the crystal may be unstable against one.", "The hull is built from a list of measured and predicted phases of these elements, in the same method. Most of those were relaxed by a learned potential and then loosely by DFT, which in a few left the potential's cell as it was.", "In our tests the cohesive energies of 22 transition metals missed by 0.4 eV per atom on average, and a compound carries its elements' errors in proportion.", "The states at the Fermi level are averaged over about 0.1 eV.", "A label such as Ni1 counts that element's sites, in the structure's order.", "The formation energy is relative to ω-Ti (lower in r²SCAN than its usual form), ferromagnetic fcc Ni and hcp Zn.", "Our list of phases has no other structure of this formula, so none was compared.", "r²SCAN can give a metal moments that are too large, or that the real one lacks, and can choose the wrong order."], "caution": "Some of these results are doubtful; see the notes after them.", "structure": {"cell": {"a": 3.545, "c": 17.652}, "sites": [["Ti", "1a", 0, 0, 0], ["Ni", "1c", 0.5, 0.5, 0], ["Ni", "2e", 0, 0.5, 0.5], ["Ni", "2h", 0.5, 0.5, 0.201], ["Ni", "2h", 0.5, 0.5, 0.4006], ["Ni", "4i", 0, 0.5, 0.1014], ["Ni", "4i", 0, 0.5, 0.3008], ["Zn", "2g", 0, 0, 0.2019], ["Zn", "2g", 0, 0, 0.4004]], "relaxed_in": "r²SCAN", "before_relaxation": {"source": "a calculated one from the Alexandria database", "space_group": "P4/mmm", "cell": {"a": 3.589, "c": 17.877}, "sites": [["Ti", "1a", 0, 0, 0], ["Ni", "1c", 0.5, 0.5, 0], ["Ni", "2e", 0, 0.5, 0.5], ["Ni", "2h", 0.5, 0.5, 0.2003], ["Ni", "2h", 0.5, 0.5, 0.4005], ["Ni", "4i", 0, 0.5, 0.1006], ["Ni", "4i", 0, 0.5, 0.3004], ["Zn", "2g", 0, 0, 0.2013], ["Zn", "2g", 0, 0, 0.4]]}}, "values": {"formation_energy_eV_per_atom": -0.182, "energy_above_hull_meV_per_atom": 13, "cohesive_energy_eV_per_atom": 4.2, "band_gap_eV": 0.0, "states_at_fermi_level_per_eV_per_atom": 0.61, "unenhanced_sommerfeld_coefficient_mJ_per_K2_per_mol_of_atoms": 1.45, "density_g_per_cm3": 8.91, "volume_Å3_per_atom": 11.09, "magnetic_order": "ferromagnetic", "kind_of_order_is_decided_in_this_method": false, "net_moment_μB_per_formula_unit": 5.89, "dimensions_of_bonding": 3, "is_polar": false, "nearest_neighbours_Å": {"Ni–Ni": 2.49, "Ni–Zn": 2.49, "Ti–Ni": 2.51}, "neighbours": {"Ti": "12 Ni (4 at 2.51 and 8 at 2.52 Å) [cuboctahedron]", "Ni1": "4 Ti at 2.51 Å and 8 Ni at 2.52 Å [cuboctahedron]", "Ni2, Ni3, Ni4 and Ni6": "8 Ni at 2.49 to 2.51 Å and 4 Zn at 2.49 to 2.51 Å [cuboctahedron]", "Ni5": "8 Ni (2 at 2.50, 4 at 2.51 and 2 at 2.52 Å), 2 Zn at 2.51 Å and 2 Ti at 2.52 Å [cuboctahedron]", "Zn1 and Zn2": "12 Ni at 2.49 to 2.51 Å [cuboctahedron]"}, "shortest_distances_of_other_pairs_Å": {"Zn–Zn": 3.5, "Ti–Ti": 3.54, "Ti–Zn": 3.56}, "lowest_mixture_of_other_formulas": [{"formula": "NiZn", "space_group": "P4/mmm", "share_of_atoms": 0.367, "formation_energy_eV_per_atom": -0.254, "structure_is_from": "the Materials Project"}, {"formula": "Ni", "share_of_atoms": 0.367}, {"formula": "Ti3Ni12Zn", "space_group": "P4/mmm", "share_of_atoms": 0.267, "formation_energy_eV_per_atom": -0.381, "structure_is_from": "Alexandria"}], "energy_above_that_mixture_meV_per_atom": 13}, "notes_on_the_results": {"notes": ["The relaxed crystal is itself among the listed phases, one from Alexandria.", "The magnetic order is undecided, since the lowest states are too close to rank with confidence."]}, "run_times": {"relaxation_and_ground_state": ["The learned potential PET-OMat, first guess at the structure, which DFT may not use (20 atoms): 14 s on 4 vCPUs (AMD EPYC).", "r²SCAN single point, 2 runs (20 atoms): 45 s (50 k-points, spin-polarised) and 48 s (256 k-points, light settings) on 4 vCPUs (Intel Xeon).", "r²SCAN single point, 30 runs (spin-polarised): from 12 s (20 atoms, 256 k-points, light settings) to 2.4 min (40 atoms, 484 k-points) on 16 vCPUs, summing to 23 min.", "r²SCAN relaxation (20 atoms, 256 k-points, spin-polarised, 5 steps): 20 s on 16 vCPUs (AMD EPYC).", "r²SCAN single point, with its SCF unconverged, 8 runs (40 atoms, 128 k-points, spin-polarised, light settings): 6.6 to 25 min each on 16 vCPUs, summing to 1.9 h.", "r²SCAN single point, 13 runs (40 atoms, 128 k-points, spin-polarised, light settings): 10 to 53 min each on 32 vCPUs, summing to 7.0 h.", "r²SCAN single point, 2 runs (40 atoms, 128 k-points, spin-polarised, light settings): 10 to 16 min each on 16 vCPUs.", "r²SCAN single point with band energies (20 atoms, 968 k-points, bands at 130 k-points, spin-polarised): 49 s on 16 vCPUs (AMD EPYC).", "Together these used 266 vCPU-hours."]}}